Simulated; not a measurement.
{"formula": "RbNaRuO4", "space_group": "P2_1/m", "property": "magnetic ground state among collinear orders", "method": {"name": "r²SCAN", "program": "dft", "known_error": "On insulators without a U in our tests, it told rightly whether a magnet has a net moment or is an antiferromagnet in 124 of 135, missed measured ordered moments by 0.4 μB on average, and gave an order to 9 of 22 that really have none. Its competing phases and elements may have used any of our builds. Put on one zero, their energies agreed within 0.13 meV per atom in nine of ten, but about one magnetic run in fifty ended in another state."}, "notes": ["The moments are spins alone, and a site's is that within a sphere whose radius is about 0.4 of its atom's shortest bond. That holds only a third to three quarters of a 4d or 5d ion's spin.", "A label such as O1 counts that element's sites, in the structure's order."], "caution": "Some of these results are doubtful; see the notes after them.", "structure": {"cell": {"a": 6.01, "b": 6.004, "c": 7.419, "beta": 106.86}, "sites": [["Rb", "2e", 0.2269, 0.25, 0.4456], ["Na", "2e", 0.3107, 0.25, 0.9621], ["Ru", "2e", 0.7666, 0.25, 0.8415], ["O", "2e", 0.9289, 0.25, 0.6771], ["O", "2e", 0.9527, 0.25, 0.0724], ["O", "4f", 0.4341, 0.5236, 0.1983]], "relaxed_in": "r²SCAN", "starting_structure": "a calculated one from the Alexandria database"}, "values": {"magnetic_order": "antiferromagnetic", "kind_of_order_is_decided_in_this_method": true, "net_moment_μB_per_formula_unit": 0.0, "site_moments_μB": {"Ru": [0.79, -0.79], "O1": [0.16, -0.16], "O2": [0.17, -0.17], "O3": [0.18, -0.18]}, "list_of_orders": [{"order": "the ground state's order (spins opposed in half of the Ru–Ru pairs at 4.31 Å, half at 5.40 Å and all at 7.42 Å)", "energy_meV_per_magnetic_atom": -3.9}, {"order": "spins opposed in half of the Ru–Ru pairs at 4.31 Å, half at 5.40 Å and none at 7.42 Å", "energy_meV_per_magnetic_atom": -3.8}, {"order": "spins opposed in all of the Ru–Ru pairs at 4.31 Å, all at 5.40 Å and all at 7.42 Å", "energy_meV_per_magnetic_atom": -3.3}, {"order": "spins opposed in all of the Ru–Ru pairs at 4.31 Å, all at 5.40 Å and none at 7.42 Å", "energy_meV_per_magnetic_atom": -3.2}, {"order": "parallel spins", "energy_meV_per_magnetic_atom": 0}]}, "ground_state": {"method": "r²SCAN", "program": "dft", "energy_above_hull_meV_per_atom": 59}, "notes_on_the_results": {"notes": ["By their coarse meshes of k-points, the list's energies can be several meV off.", "Spins are opposed in half of the Ru–Ru pairs at 4.31 Å and in half at 5.40 Å. The spins form (1 1 −1) layers 1.4 to 2.6 Å apart, two up and two down.", "This is the lowest state found from 13 collinear starts. The list's distances and energies, per Ru, are from rougher runs with fewer k-points, on the structure relaxed from parallel spins. With the full k-points, and relaxed only where that promised a gain, this state lies 3.9 meV per Ru below parallel spins. Relaxing this order promised next to no gain, so its structure is the one to which the parallel start relaxed. The list leaves out further states, from −3.1 up.", "Without a U, the gap in r²SCAN of a compound with moments on an open d shell can be several times too narrow.", "The ground state leaves out spin–orbit coupling, which is strong on Ru, and can change or remove the moments, and with them the order and any gap."]}}